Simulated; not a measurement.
{"formula": "SrRuPF", "space_group": "P4/nmm", "property": "electric field gradients and quadrupole couplings", "method": {"name": "r²SCAN", "program": "dft", "known_error": "In our tests on 74 crystals, 83 quadrupole couplings of various elements lay typically 10% from the measured ones, and within 25% four times in five, though small ones can be far off."}, "notes": ["The gradients are for atoms at rest. Vzz is the tensor's principal value of largest size. A coupling is the size of eQVzz/h, for the isotope's tabulated quadrupole moment Q (Stone, IAEA, INDC(NDS)-0833, 2021)."], "caution": "Some of these results are doubtful; see the notes after them.", "structure": {"origin_choice": 2, "cell": {"a": 4.027, "c": 8.62}, "sites": [["Sr", "2c", 0.25, 0.25, 0.3354], ["Ru", "2a", 0.75, 0.25, 0], ["P", "2c", 0.25, 0.25, 0.8648], ["F", "2b", 0.75, 0.25, 0.5]], "relaxed_in": "r²SCAN", "starting_structure": "a calculated one from the Alexandria database"}, "values": {"sites": {"Sr": {"Vzz_1e21_V_per_m2": -2.38, "asymmetry": 0.0, "isotope": "87Sr", "quadrupole_coupling_size_MHz": 17.5, "highest_NQR_line_MHz": 2.92}, "Ru": {"Vzz_1e21_V_per_m2": 5.17, "asymmetry": 0.0, "Vzz_axis": "along c", "isotope": "101Ru", "quadrupole_coupling_size_MHz": 57.5, "highest_NQR_line_MHz": 17.3}, "P": {"Vzz_1e21_V_per_m2": -3.01, "asymmetry": 0.0}, "F": {"Vzz_1e21_V_per_m2": 1.2, "asymmetry": 0.0}}}, "ground_state": {"method": "r²SCAN", "program": "dft", "energy_above_hull_meV_per_atom": 0, "magnetic_order": "none"}, "notes_on_the_results": {"notes": ["By Löwdin's projections, Ru's d orbitals hold 7.51 electrons, and dxy + dx²−y² − (dxz + dyz)/2 − dz² is −0.30, with z along the axis of Vzz. These counts move charge from anions to cations, so they compare only between sites with like neighbours, and to about 0.03 electron. A positive imbalance makes Vzz more positive, but uneven p orbitals, which aren't counted, often outweigh it.", "At Sr, P and F, a coarser mesh of k-points may change the gradient by up to a quarter, or by 0.04 × 10²¹ V/m² where it is small."]}, "run_times": {"this_property": ["r²SCAN single point with electric field gradients (8 atoms, 2,800 k-points): 13 s on 16 vCPUs (AMD EPYC).", "r²SCAN single point with electric field gradients (8 atoms, 1,280 k-points): 16 s on 4 vCPUs (AMD EPYC).", "r²SCAN single point (8 atoms, 576 k-points): 15 s on 4 vCPUs (AMD EPYC).", "Together these used 5.5 vCPU-minutes."]}}